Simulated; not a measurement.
{"film": "amorphous In–Ga oxide (In:Ga = 2:1)", "defect": "one added O", "series": "Added O atoms in amorphous In–Ga oxide (In:Ga = 2:1), from site to site", "method": "Plane-wave PAW DFT in our DFT code, at the one k-point (¼, ¼, ¼) and at the film's own fixed lattice. r²SCAN found the structures, with the middle of a smooth cutoff at 330 eV in the searches and then at 540 eV. HSE06, DD-PBE0 and HISS are single points at those structures, at 510 eV. DD-PBE0 has 1/ε∞ = 0.259 of exact exchange, by the film's calculated ε∞, and HISS is a double range-separated hybrid. An even number of electrons was relaxed without spin, and then tested for a lower magnetic state in r²SCAN, but in the hybrids only at a peroxide's saddles with a narrow gap. \"HSE06, relaxed\" is no single point, but has each structure converged again in HSE06. At each charge DFT relaxed starting structures about the site. Where a first round of those gave a form of the wanted sort, with an even number of electrons, a learned potential proposed more. The lowest form of that sort was taken, which needn't be the lowest in the cell. Where hops were searched, it then settled, step by step, into any lower minimum that it reaches with its charge kept, either over less than 0.2 eV or, if that minimum is no hop away, by a way no higher than its lowest hop. The film wasn't annealed about it. At −2 the added O is an oxide ion like the rest, and is taken to be the one that is left over when all O are matched to the perfect film's sites by the least movement. At 0 two O are bonded, as a peroxide. The first starts lay within about 3.5 Å of the chosen O, and were followed wherever they relaxed to. The charge −1, which has one hole within 4.2 Å of the added O, was searched from their forms. A single hole counts as trapped if two atoms have at least 0.45 of its spin in r²SCAN, by Hirshfeld's moments. r²SCAN tends to spread a hole, and to distort the film too little about it. It may find none where a hybrid would, and the hybrids' single points may bind one too weakly. That, or a missed form, would make the correlation energy U too low. So a hole was also relaxed in HSE06 directly, with the metals pushed back from one O near the defect, and the spin set there. It began from r²SCAN's lowest minimum, or from the form with no hole, and r²SCAN's starts may include its result. In \"HSE06, relaxed\", levels and comparisons between sites take the lower of the two forms, unless that hole went over 4.2 Å away. Where it's over 0.1 eV the lower, those comparisons leave out the other methods' values that involve this charge, as a film's means always do. They leave out those values in every method where HSE06's hole didn't stay at the defect, and r²SCAN's lies over 0.2 eV above one that spread or went elsewhere. A formation energy has the Fermi level at the same method's conduction edge, counts O from ½O₂ at rest, and has Kumagai and Oba's correction for a charge's images. A level (q/q′) is the Fermi level at which those charges' lowest forms tie. Unless they say otherwise, levels are counted from the same method's conduction edge in the perfect cell, with its atoms at rest, so a positive one is in the band. The valence edge is that cell's highest filled level, and a level under it means that the holes would rather be in the band. Two charges' forms may lie at different places, and what is calculated from both then includes the energy of that move. The edges are from a 2×2×2 mesh through Γ. Electrons that spread over more than a quarter of the atoms are the band's, and give no value. Atoms' charges and spins, lengths and harmonic wavenumbers are r²SCAN's, the last with all but the defect's own atoms held. A free energy adds the ideal gases, those atoms' modes and an O₂'s spin states, less the chosen O's three modes for each O of the film that those atoms include or replace, and no other change in the film's vibrations or edges. To see whether the glass itself had relaxed, each of r²SCAN's forms was undone and relaxed, which can miss a gain. A form one hop away wasn't, and may include one. It's the end of a hop that was recorded, and others may end lower. In, Ga and Zn count as bonded to O, F or N within 2.65, 2.35 and 2.5 Å, and to Cl within 0.35 more. Two anions are bonded within 2.1 Å, or 2.3 with Cl. A metal's count of O leaves out an added O₂. Its bond to O is broken or made if it passes that length by 0.15 Å on both sides. Coordinates are in Å from the middle of the defect's anions, or from the O that has most of a lone hole, as are a form's distances to the chosen site and to other forms. The film's change leaves out any atom that is added or taken out, with its bonds.", "film's_making": "The film is modelled by 8 cubic, periodic and stoichiometric cells of 180 atoms, with no surface and no hydrogen of their own. A learned potential cooled each from a melt, at 10 K/ps from 1,900 to 700 K, at no pressure. r²SCAN relaxed the cells to zero pressure, though a cube keeps a shear stress of about 1 GPa, and aged them: it put a vacancy (neutral, and +2) or a proton at each O, or a hydride beside each metal atom, relaxed, undid that and relaxed again, and kept any form that was over 0.04 eV lower with no O–O or metal–metal bond. A wider search can still find lower ones. A sputtered or ALD film isn't made so, and its structure may differ.", "known_errors": "At 30 sites of ten such defects in three compositions, r²SCAN's search was repeated with up to twice the starts and other random shakes. Of their 55 forms, 51 kept their energy within 0.05 eV. The other four differed by 0.3 to 0.5 eV (20 to 35% of r²SCAN's mean gap), two each way, so a search can miss a lower form. In cells four times as large, relaxed again in r²SCAN at the lower cutoff and with no new search, 55 formation energies moved by 0.13 eV, and 39 levels by 0.12 (root mean squares; both about 9% of that gap). Those of charged added O, of two holes and of two trapped electrons moved by up to 0.5. At the same structures, 16 r²SCAN levels differed in VASP by 0.04 eV, and 47 formation energies by 0.08 (root mean squares; 3 and 6% of that gap). From each method's conduction edge, 27 two-electron levels of added O, and of N, F or Cl in an O's place, lay on average 0.60 eV higher in r²SCAN than in the RPA with G₀W₀'s edge, and 0.42 higher in HSE06 (20 and 14% of G₀W₀'s gap). DD-PBE0's and HISS's differed from the RPA's by 2 and 4% of it (root mean squares).", "lab_check": "No energy or level of this defect in an amorphous film was compared with a measurement, so those and their trends with composition are unchecked. We found no sound measured energy of a peroxide of In, Ga or Zn. In crystals, the enthalpies of making Li₂O₂, SrO₂ and BaO₂ from their metals' oxides and O₂ were compared with measured ones, at 298 K and with r²SCAN's harmonic modes. HSE06's were too high by 0.29 eV for each added O (a root mean square; 49% of their size), which misses our bar of 0.2 eV, DD-PBE0's by 49%, HISS's by 41% and r²SCAN's by 27%. HSE06's changes between metals were off by 17% of the measured changes, within our bar of 50%. HSE06's gap of amorphous InGaZnO₄ is 21% under measured ones, and DD-PBE0's and HISS's are 8 to 9% over.", "cell": {"atoms": "In48 Ga24 O108", "side_Å": 13.21, "film's_density_g/cm³": 6.44}, "site": "cell 7, site 164, an O that was chosen at random, apart from its cell's others", "cell's_gap_eV": {"r²SCAN": 1.38, "HSE06": 2.38, "DD-PBE0": 3.15, "HISS": 3.3, "HSE06, relaxed": 2.45}, "calculated_static_permittivity_in_the_correction": 14.8, "charges": [{"charge": "0", "starting_structures": "51", "it_is": "a peroxide ion", "bonds": ["O–O at 1.469 Å"], "its_anions": [{"atom": "O", "its_metals_(and_how_many_O_each_has)": "Ga at 1.98 Å (5 O), In at 2.30 Å (5 O), In at 2.32 Å (6 O)", "Bader_charge_e": -0.74}, {"atom": "O", "its_metals_(and_how_many_O_each_has)": "Ga at 2.13 Å (5 O), In at 2.13 Å (6 O)", "Bader_charge_e": -0.68}], "from_the_chosen_site_Å": 3.49, "film's_change": {"furthest_move": "O by 0.49 Å", "bonds_broken": "1 In–O"}, "atoms_within_3.5_Å_xyz": "O -0.67 0.31 0.03; O 0.67 -0.31 -0.03; Ga -2.02 -1.06 -0.44; In 2.05 0.47 1.39; O -0.59 -2.02 -1.44; In -0.57 1.96 -1.55; Ga 0.96 -2.39 -0.36; In -1.23 1.25 2.07; O 0.75 2.10 1.84; O -0.01 0.55 -2.94; Ga 0.42 -1.16 -2.88; O 2.59 -1.90 0.39; O -1.38 -0.65 2.88; O 1.39 -1.00 2.82; O -3.17 0.15 0.91; O -2.77 -0.18 -1.87; O 0.18 -3.29 1.06; O 3.33 1.02 -0.17; O 2.17 -1.49 -2.30", "its_own_atoms'_wavenumbers_cm⁻¹": [886, 569, 447, 350, 296, 202], "formation_energy_eV": {"r²SCAN": 1.01, "HSE06": 1.2, "DD-PBE0": 1.19, "HISS": 1.15, "HSE06, relaxed": 1.19}, "to_add_for_a_free_energy_eV": {"against": "0.2 bar of O₂"}}, {"charge": "−1", "starting_structures": "10, of which 8 trapped their charge on other atoms", "its_anions": [{"atom": "O", "its_metals_(and_how_many_O_each_has)": "Ga at 1.84 Å (4 O), In at 2.12 Å (6 O), In at 2.14 Å (6 O)", "Bader_charge_e": -1.17, "spin": 0.23}], "atoms_with_at_least_0.1_of_the_hole's_spin": [{"atom": "O", "its_metals_(and_how_many_O_each_has)": "In at 2.16 Å (6 O), In at 2.19 Å (6 O), In at 2.47 Å (6 O)", "Bader_charge_e": -0.9, "spin": 0.64, "is_the_defect's_own_atom": false}, {"atom": "O", "its_metals_(and_how_many_O_each_has)": "Ga at 1.84 Å (4 O), In at 2.12 Å (6 O), In at 2.14 Å (6 O)", "Bader_charge_e": -1.17, "spin": 0.23, "from_the_first_Å": 2.36, "is_the_defect's_own_atom": true}], "from_the_chosen_site_Å": 6.41, "film's_change": {"furthest_move": "O by 1.16 Å", "move_over_0.5_Å": "3 O, 1 Ga and 1 In", "bonds_broken": "2 In–O and 1 Ga–O", "bonds_made": "2 In–O and 2 Ga–O"}, "atoms_within_3.5_Å_xyz": "O 0.00 0.00 0.00; Ga -1.82 0.19 -0.21; In 0.82 -1.69 0.99; In 1.53 1.48 0.28; O 1.73 -0.11 -1.61; O 2.20 -0.07 1.59; O -2.35 -0.59 1.34; O -2.03 -0.39 -1.89; O 0.04 2.91 0.35; O 0.65 -2.89 -0.82; O 0.07 1.48 2.77; O -2.61 1.86 -0.08; O -0.08 2.07 -2.59; In 0.85 -1.83 -2.64; In -1.48 2.52 1.69", "formation_energy_eV": {"r²SCAN": 0.62, "HSE06": 0.81, "DD-PBE0": 0.45, "HISS": 0.19, "HSE06, relaxed": 0.75}, "of_which_the_images'_correction_in_r²SCAN_eV": 0.09, "the_hole_as_it_relaxed_in_HSE06_directly,_with_that_method's_lengths_and_spins": {"its_anions": [{"atom": "O", "its_metals_(and_how_many_O_each_has)": "Ga at 1.83 Å (4 O), In at 2.10 Å (6 O), In at 2.14 Å (6 O)", "spin": 0.14}], "atoms_with_at_least_0.1_of_the_hole's_spin": [{"atom": "O", "its_metals_(and_how_many_O_each_has)": "In at 2.18 Å (6 O), In at 2.18 Å (6 O), In at 2.62 Å (6 O)", "spin": 0.78, "is_the_defect's_own_atom": false}, {"atom": "O", "its_metals_(and_how_many_O_each_has)": "Ga at 1.83 Å (4 O), In at 2.10 Å (6 O), In at 2.14 Å (6 O)", "spin": 0.14, "from_the_first_Å": 2.41, "is_the_defect's_own_atom": true}], "from_the_chosen_site_Å": 6.4, "from_the_other_charges'_forms_Å": {"0": 6.7, "−2": 0.0}, "film's_change": {"furthest_move": "O by 1.24 Å", "move_over_0.5_Å": "3 O, 1 Ga and 1 In", "bonds_broken": "3 In–O and 3 Ga–O", "bonds_made": "4 In–O and 2 Ga–O"}, "formation_energy_eV": {"HSE06, relaxed": 0.75}}}, {"charge": "−2", "starting_structures": "48", "it_is": "an oxide ion", "its_anions": [{"atom": "O", "its_metals_(and_how_many_O_each_has)": "Ga at 1.82 Å (4 O), In at 2.09 Å (6 O), In at 2.12 Å (5 O)", "Bader_charge_e": -1.3}], "from_the_chosen_site_Å": 6.38, "film's_change": {"furthest_move": "O by 1.23 Å", "move_over_0.5_Å": "4 O, 1 Ga and 1 In", "bonds_broken": "4 In–O and 3 Ga–O", "bonds_made": "5 In–O and 2 Ga–O"}, "atoms_within_3.5_Å_xyz": "O 0.00 0.00 0.00; Ga -1.80 0.16 -0.22; In 0.78 -1.70 0.93; In 1.47 1.49 0.36; O 2.16 -0.10 1.60; O -2.05 -0.47 -1.87; O -2.45 -0.64 1.29; O 2.09 -0.44 -2.05; O 0.01 2.95 0.37; O 0.06 1.49 2.77; O 0.61 -2.99 -0.84; O -2.60 1.84 -0.12; O -0.07 1.93 -2.59; In -1.50 2.51 1.69; In 0.80 -1.92 -2.69", "its_own_atoms'_wavenumbers_cm⁻¹": [689, 485, 254], "formation_energy_eV": {"r²SCAN": -0.34, "HSE06": -0.56, "DD-PBE0": -1.27, "HISS": -1.78, "HSE06, relaxed": -0.66}, "of_which_the_images'_correction_in_r²SCAN_eV": 0.35, "to_add_for_a_free_energy_eV": {"against": "0.2 bar of O₂"}}], "between_the_charges'_forms_in_r²SCAN_Å": {"0 and −1": 6.7, "0 and −2": 6.7, "−1 and −2": 0.1}, "levels_from_the_conduction_edge_eV": {"(0/−2)": {"r²SCAN": -0.67, "HSE06": -0.88, "DD-PBE0": -1.23, "HISS": -1.47, "HSE06, relaxed": -0.93}, "(0/−1)": {"r²SCAN": -0.39, "HSE06": -0.39, "DD-PBE0": -0.74, "HISS": -0.96, "HSE06, relaxed": -0.45}, "(−1/−2)": {"r²SCAN": -0.96, "HSE06": -1.37, "DD-PBE0": -1.72, "HISS": -1.97, "HSE06, relaxed": -1.41}}, "those_levels_over_the_valence_edge_eV": {"(0/−2)": {"r²SCAN": 0.7, "HSE06": 1.5, "DD-PBE0": 1.92, "HISS": 1.83, "HSE06, relaxed": 1.52}, "(0/−1)": {"r²SCAN": 0.99, "HSE06": 1.99, "DD-PBE0": 2.41, "HISS": 2.34, "HSE06, relaxed": 2.0}, "(−1/−2)": {"r²SCAN": 0.42, "HSE06": 1.01, "DD-PBE0": 1.43, "HISS": 1.33, "HSE06, relaxed": 1.04}}, "correlation_energy_U,_the_second_electron's_level_less_the_first's_eV": {"r²SCAN": -0.57, "HSE06": -0.98, "DD-PBE0": -0.98, "HISS": -1.01, "HSE06, relaxed": -0.96}, "stablest_of_these_charges_at_the_conduction_edge,_before_any_hop": {"r²SCAN": "−2", "HSE06": "−2", "DD-PBE0": "−2", "HISS": "−2", "HSE06, relaxed": "−2"}, "those_methods_agree_on_it": true, "repeats": [{"method": "Exact exchange with RPA correlation in our DFT code, on r²SCAN's orbitals, with a screening cutoff of 200 eV and at the same k-point and structures. The program warns of so coarse a mesh, but in one InGaZnO₄ cell a 2×2×2 one moved a level and two barriers of vacancies or H by under 0.01 eV (about 1% of a barrier). The gap and the edge are G₀W₀'s, on r²SCAN, with a 2×2×2 mesh and a screening cutoff of 100 eV, and the images' correction is r²SCAN's.", "cell's_gap_eV": 2.75, "level_(0/−2)_from_the_conduction_edge_eV": -1.28}], "note_on_the_runs": "A run of rough relaxations has up to four, with the time of all and the steps of the longest.", "run_times": ["rough r²SCAN relaxations of a search, in our DFT code, 42 runs (180 to 181 atoms): 134 to 2,958 s each on 4 vCPUs (AMD EPYC, Intel Xeon).", "relaxations with a learned potential, and not DFT, 2 runs (181 atoms): 7 to 8 s each on one shared H100.", "r²SCAN relaxation and single point, in our DFT code, 4 runs (181 atoms): 214 to 521 s each on 8 vCPUs (AMD EPYC).", "single points in HSE06, DD-PBE0, HISS, with the search for lower states, in our DFT code, 4 runs (181 atoms): 42 to 116 s each on one H100.", "HSE06 relaxation and single point, in our DFT code, 5 runs (181 atoms): 23 to 70 s each on one H100.", "r²SCAN force constants by finite differences, in our DFT code, 3 runs (180 to 181 atoms): 248 to 427 s each on 8 vCPUs (AMD EPYC, Intel Xeon).", "the molecule O₂ in each method, in our DFT code (2 atoms): 82 s on one H200.", "single point with r²SCAN, then GW, in our DFT code (180 atoms): 43 s on one H100.", "single point with r²SCAN, then the RPA, in our DFT code, 2 runs (181 atoms): 334 s each on one H100.", "rough r²SCAN relaxations of a search, in our DFT code (180 atoms): 7 s on one H200.", "r²SCAN relaxation and single point, in our DFT code (180 atoms): 15 s on one H200.", "single points in HSE06, DD-PBE0, HISS, with the search for lower states, in our DFT code (180 atoms): 40 s on one H200.", "HSE06 relaxation and single point, in our DFT code (180 atoms): 25 s on one H200.", "single points in r²SCAN, HSE06, DD-PBE0, HISS, with the search for lower states, in our DFT code (180 atoms): 129 s on one H200.", "single points in HSE06, with the search for lower states, in our DFT code (180 atoms): 40 s on one H200."]}